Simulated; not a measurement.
{"formula": "SrAgCoF6", "space_group": "P4_2nm", "property": "orbital make-up of the electronic states", "method": {"name": "r²SCAN+U (U = 2.3 eV on Co), with Löwdin's projections of the states", "program": "our DFT code", "known_error": "In our tests on eleven compounds of Cr to Ni, VASP's U, which acts on other orbitals than our DFT code's, gave the d states 1 to 9 points more of the valence edge, in one made the lowest empty state another band's, and moved the d states' centre up by up to 0.4 eV and the anion's p down by up to 0.6 in the five where those were compared, while another choice of orbitals often changes a share by 10 to 60% of itself."}, "notes": ["Our DFT code projects the states on free atoms' orbitals, made orthogonal by Löwdin's method, and our own script averages over energy, so counts and shares are approximate.", "A shell's centre is the mean energy of the middle 80% of its filled states, over all its element's atoms, and its marks are the means around their 10% and 90% points. Its count includes its share of the bonds, so a formally empty shell has one too.", "What a shell has below the lowest energy that is counted, as in the 2s bands of N, O and F, is left out, so its count can be short.", "Energies are from the valence-band top, and states are counted down to −12 eV. A shell may have gaps between its marks, so its centre is a mean and needn't be a level. Weight in a distant band can pull a mark far out, and the centre too.", "The U lowers the filled states of the shell that it acts on and raises the empty ones, so these figures depend on its size.", "The shares of the highest filled and the lowest empty state are means over any states that are degenerate with them. Those within 0.3 eV can differ, since a flatter band nearby can outweigh that state.", "The rest of the states lies in shells that aren't named, such as most elements' outer s, or in no orbital, as between the atoms. Most metals' empty p shells aren't projected on, so their neighbours' counts and shares take in part of that weight.", "The empty d shell of Sr is projected on for the shares, and not for the counts.", "The d shell of Sr is wide enough to take in part of the neighbours' states, so its weight in the filled states can be too high.", "The remaining notes are on the crystal's structure and ground state.", "In our tests on five chlorides and bromides, the gap in r²SCAN with a U was up to 1.5 eV too narrow. We have tested no fluoride, whose gap may be several eV too narrow.", "r²SCAN+U can choose the wrong magnetic order, or give one to a crystal that really has none."], "caution": "The crystal's structure or ground state is in some doubt; see the notes after the results.", "structure": {"cell": {"a": 5.167, "c": 10.469}, "sites": [["Ag", "2a", 0, 0, 0], ["Sr", "2a", 0, 0, 0.329], ["Co", "2a", 0, 0, 0.6636], ["F", "4c", 0.1792, 0.1792, 0.8017], ["F", "4c", 0.1804, 0.1804, 0.5251], ["F", "4c", 0.2435, 0.2435, 0.1664]], "relaxed_in": "r²SCAN+U (U = 2.3 eV on Co)", "starting_structure": "a calculated one from the Alexandria database"}, "values": {"filled_shells": {"Ag 4d": {"electrons_per_atom": 9.9, "centre_eV": -0.85, "lower_mark_eV": -2.6, "upper_mark_eV": -0.2}, "Co 3d": {"electrons_per_atom": 6.6, "centre_eV": -5.8, "lower_mark_eV": -7.8, "upper_mark_eV": -2.1}, "F 2p": {"electrons_per_atom": 5.7, "centre_eV": -3.81, "lower_mark_eV": -5.4, "upper_mark_eV": -2.5}}, "shares_within_0.3_eV_of_the_valence_band_top_percent": {"Ag 4d": 77, "F 2p": 18, "Co 3d": 3, "the rest": 2}, "shares_within_0.3_eV_of_the_conduction_band_bottom_percent": {"Co 3d": 88, "F 2p": 10, "Ag 4d": 1}, "shares_of_the_highest_filled_state_percent": {"Ag 4d": 73, "F 2p": 22, "Co 3d": 3, "the rest": 2}, "shares_of_the_lowest_empty_state_percent": {"Co 3d": 88, "F 2p": 10, "Ag 4d": 1, "the rest": 1}}, "ground_state": {"method": "r²SCAN+U", "program": "our DFT code", "energy_above_hull_meV_per_atom": 59, "magnetic_order": "antiferromagnetic"}, "notes_on_the_results": {"notes": ["The remaining notes are on the crystal's structure and ground state.", "The electrons with a U may settle in several states, and this is the lowest that a search found in this cell."]}, "run_times": {"this_property": ["Our DFT code, r²SCAN+U single point with density of states, 2 runs (36 atoms, 5×5×5 k-mesh, 8×8×8 k-mesh for the density of states, spin-polarised): 2.3 to 4.2 min each on 16 vCPUs.", "Of these, the runs added for the analysis of the shells (methods run: r²SCAN+U) used 68 vCPU-minutes.", "Of these, the runs added for the analysis of the band edges (methods run: r²SCAN+U) used 37 vCPU-minutes.", "A calculation may also rest on runs that weren't added for it."]}}